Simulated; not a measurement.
{"material": "amorphous La₀.₆Ta₀.₄O₁.₉ on GaAs", "family": "amorphous insulators on silicon, germanium and other cubic channels", "design": {"channel": "GaAs", "host": "La", "guest": "Ta", "share": 0.4, "nitrogen": 0}, "what": "one periodic stack of amorphous La₀.₆Ta₀.₄O₁.₉ and GaAs(001), with two interfaces", "formula": "Ga48La24Ta16As40O88", "method": "A stack is periodic, with two abrupt interfaces on GaAs(001), and has no native oxide, interlayer, hydrogen or fixed charge. Both of the channel's faces end in Ga. The insulator has just enough extra anions to take the electrons of the faces' cut bonds. The insulator was melted and quenched between the faces by the learned potential PET-MAD, with every mass set to 25 u, under restraints that keep the channel whole, its back bonds free of anions, the anions apart and the film unpolarised. Then r²SCAN relaxed it for up to about eight steps at one k-point, with the channel's inner planes held, and lined up the two sides by the potentials at their atoms. The insulator's edges are medians over 6 cells of the glass alone, which PET-MAD quenched and r²SCAN relaxed. They are from PBE0 with 1/ε∞ of exact exchange, in one snapshot of PET-MAD's zero-point and 300 K vibrations. The channel's edges are HSE06's at r²SCAN's lattice, with the valence edge raised as spin–orbit coupling raises r²SCAN's. The code is our DFT code, but for the channel's lattice and spin–orbit shift and the glass's ε∞, which are VASP's.", "check_against_measurements": {"summary": "This method failed its check, against internal photoemission from one group on 12 channels and photoemission from seven groups on silicon. Between channels, a change in the insulator's conduction edge over the channel's valence edge was 0.68 eV off (root mean square), where 0.5 was allowed and predicting no change gives 0.70. A change of insulator was 0.69 eV off for electrons, against 0.64, and 0.87 for holes, against 0.92. Without silica, both were about twice as far off as predicting no change. Against internal photoemission, the conduction edges of insulators other than silica lay 0.5 eV too low on silicon, on average, and 0.5 eV too high on germanium. Barriers for holes were 0.7 eV too high on average, and Al₂O₃'s and HfO₂'s on silicon 0.9 to 2.3 eV too high. Nine of the alloy channels weren't compared, SiGe among them. The channel's gap, which the barrier for electrons subtracts, is unchecked, as are the density, the permittivity and the bonds.", "properties": {}}, "caveats": ["The potential feels no long-range field, and it sets where the ions near the interface end up, and so the interface's dipole. Melting eight pairs again in r²SCAN moved their mean barriers by up to 0.7 eV, and the standard errors leave that out.", "A stack has a gap if r²SCAN gives it over 0.3 eV at its one k-point. The others are averaged in, and the mean is unsound if they are the majority.", "By our own rule, a cell is partly crystallised if its cations' strongest Bragg peak is over half a perfect crystal's. Glassy ones have 0.15 to 0.4 of it, and some lie between.", "The hybrid's gaps of these glasses can miss those of real films by about 2 eV either way. Silica's is 9.9 eV against a measured 8.9 (Afanas'ev and Stesmans, 2000)."], "against_photoemission": "This very pair wasn't compared. In the check's AlLaO₃ on GaAs, the insulator's conduction edge over the channel's valence edge is 0.48 eV above one group's measured value, and the barrier for holes is 0.13 eV below what follows from that group's gap of the insulator. This design may miss by another amount.", "this_stack": {"electron_barrier_ev": 1.764, "hole_barrier_ev": 2.879, "r2scan_gap_at_one_k_point_ev": 1.885}, "mean_of_all_stacks": {"electron_barrier_ev": 2.02, "hole_barrier_ev": 2.621, "percent_with_a_gap": 100.0}, "partly_crystallised": false, "strongest_bragg_peak_of_the_cations": 0.347, "mean_atom_of_the_channel_faces": {"bonds_to_insulator_anions": 2.0, "bonds_to_insulator_cations": 0.0, "bonds_along_the_face": 0.0, "share_with_under_four_bonds": 0.0}, "largest_force_left_ev_angstrom": 0.051, "quench_ps": 14.4, "structure_from_learned_potential": {"lattice_angstrom": [[11.336, 0.0, 0.0], [0.0, 11.336, 0.0], [0.0, 0.0, 31.22]], "sites_fractional": [["Ga", 0.0202, 0.0118, 0.4497], ["Ga", 0.2394, 0.2285, 0.4528], ["Ga", 0.0234, 0.5069, 0.454], ["Ga", 0.2371, 0.7248, 0.4535], ["Ga", 0.5206, 0.0144, 0.4589], ["Ga", 0.7383, 0.2369, 0.4587], ["Ga", 0.5344, 0.5293, 0.4551], ["Ga", 0.754, 0.7468, 0.4564], ["As", 0.1316, 0.3712, 0.4088], ["As", 0.3833, 0.1208, 0.4105], ["As", 0.1297, 0.868, 0.4087], ["As", 0.3835, 0.6242, 0.4098], ["As", 0.6312, 0.3764, 0.4119], ["As", 0.8739, 0.1265, 0.4107], ["As", 0.632, 0.8789, 0.4119], ["As", 0.8825, 0.6242, 0.4113], ["Ga", 0.9998, 0.2508, 0.3638], ["Ga", 0.2541, 0.9996, 0.364], ["Ga", 0.0003, 0.7488, 0.3632], ["Ga", 0.2543, 0.5004, 0.3637], ["Ga", 0.5025, 0.2523, 0.3647], ["Ga", 0.7513, 0.0015, 0.3639], ["Ga", 0.5038, 0.7547, 0.3645], ["Ga", 0.7538, 0.5008, 0.3647], ["As", 0.125, 0.125, 0.3177], ["As", 0.375, 0.375, 0.3177], ["As", 0.125, 0.625, 0.3177], ["As", 0.375, 0.875, 0.3177], ["As", 0.625, 0.125, 0.3177], ["As", 0.875, 0.375, 0.3177], ["As", 0.625, 0.625, 0.3177], ["As", 0.875, 0.875, 0.3177], ["Ga", 0.0, 0.0, 0.2723], ["Ga", 0.25, 0.25, 0.2723], ["Ga", 0.0, 0.5, 0.2723], ["Ga", 0.25, 0.75, 0.2723], ["Ga", 0.5, 0.0, 0.2723], ["Ga", 0.75, 0.25, 0.2723], ["Ga", 0.5, 0.5, 0.2723], ["Ga", 0.75, 0.75, 0.2723], ["As", 0.125, 0.375, 0.2269], ["As", 0.375, 0.125, 0.2269], ["As", 0.125, 0.875, 0.2269], ["As", 0.375, 0.625, 0.2269], ["As", 0.625, 0.375, 0.2269], ["As", 0.875, 0.125, 0.2269], ["As", 0.625, 0.875, 0.2269], ["As", 0.875, 0.625, 0.2269], ["Ga", 0.0, 0.25, 0.1816], ["Ga", 0.25, 0.0, 0.1816], ["Ga", 0.0, 0.75, 0.1816], ["Ga", 0.25, 0.5, 0.1816], ["Ga", 0.5, 0.25, 0.1816], ["Ga", 0.75, 0.0, 0.1816], ["Ga", 0.5, 0.75, 0.1816], ["Ga", 0.75, 0.5, 0.1816], ["As", 0.125, 0.125, 0.1362], ["As", 0.375, 0.375, 0.1362], ["As", 0.125, 0.625, 0.1362], ["As", 0.375, 0.875, 0.1362], ["As", 0.625, 0.125, 0.1362], ["As", 0.875, 0.375, 0.1362], ["As", 0.625, 0.625, 0.1362], ["As", 0.875, 0.875, 0.1362], ["Ga", 0.9995, 0.9984, 0.0891], ["Ga", 0.2475, 0.2533, 0.0888], ["Ga", 0.9964, 0.5037, 0.0907], ["Ga", 0.2526, 0.7473, 0.0896], ["Ga", 0.5009, 0.0018, 0.0901], ["Ga", 0.7467, 0.2484, 0.0882], ["Ga", 0.5023, 0.4981, 0.0907], ["Ga", 0.7489, 0.7514, 0.0914], ["As", 0.1207, 0.3861, 0.044], ["As", 0.3775, 0.1229, 0.0429], ["As", 0.1277, 0.8702, 0.0418], ["As", 0.3877, 0.6283, 0.0444], ["As", 0.6149, 0.3712, 0.0396], ["As", 0.8644, 0.1141, 0.0416], ["As", 0.6304, 0.8802, 0.0446], ["As", 0.8664, 0.6248, 0.0461], ["Ga", 0.0064, 0.2325, 0.0053], ["Ga", 0.234, 0.0172, 0.9991], ["Ga", 0.9837, 0.7586, 0.0005], ["Ga", 0.2764, 0.4922, 0.0007], ["Ga", 0.4647, 0.2693, 0.9936], ["Ga", 0.7651, 0.9665, 0.9911], ["Ga", 0.5269, 0.7451, 0.999], ["Ga", 0.723, 0.5169, 0.9987], ["Ta", 0.0327, 0.9999, 0.7438], ["O", 0.7332, 0.7211, 0.6264], ["Ta", 0.4887, 0.3425, 0.8931], ["O", 0.8164, 0.1995, 0.8735], ["O", 0.7453, 0.2967, 0.6966], ["O", 0.429, 0.8943, 0.7626], ["Ta", 0.4832, 0.4971, 0.7857], ["Ta", 0.1981, 0.9311, 0.8926], ["O", 0.4779, 0.8114, 0.9478], ["O", 0.7041, 0.9988, 0.9368], ["O", 0.0781, 0.2767, 0.857], ["O", 0.5022, 0.6704, 0.6963], ["O", 0.45, 0.4763, 0.8434], ["O", 0.2894, 0.7323, 0.5902], ["O", 0.6911, 0.82, 0.7701], ["La", 0.8676, 0.0069, 0.8876], ["O", 0.6395, 0.3412, 0.8641], ["O", 0.4698, 0.9493, 0.5106], ["Ta", 0.9131, 0.3557, 0.5537], ["O", 0.5702, 0.6414, 0.7946], ["O", 0.1275, 0.1329, 0.9868], ["La", 0.718, 0.6443, 0.7296], ["O", 0.3084, 0.971, 0.5794], ["O", 0.3343, 0.5452, 0.7706], ["O", 0.502, 0.2185, 0.937], ["O", 0.9782, 0.2773, 0.9492], ["O", 0.8279, 0.8182, 0.8557], ["La", 0.6407, 0.6141, 0.5507], ["Ta", 0.1344, 0.6222, 0.915], ["Ta", 0.5989, 0.2928, 0.7276], ["O", 0.7984, 0.9419, 0.5822], ["La", 0.6708, 0.3604, 0.6275], ["O", 0.5182, 0.7686, 0.5727], ["O", 0.494, 0.4707, 0.9271], ["Ta", 0.1288, 0.1416, 0.8277], ["La", 0.6803, 0.1096, 0.5531], ["O", 0.3031, 0.184, 0.7044], ["O", 0.2819, 0.2547, 0.5088], ["Ta", 0.9224, 0.8708, 0.5499], ["O", 0.9922, 0.963, 0.5067], ["O", 0.8359, 0.6579, 0.7958], ["O", 0.0553, 0.2629, 0.6775], ["O", 0.7881, 0.4682, 0.5763], ["La", 0.1759, 0.8516, 0.6366], ["Ta", 0.9686, 0.7364, 0.8207], ["O", 0.0707, 0.422, 0.7665], ["O", 0.2686, 0.0546, 0.8468], ["O", 0.0883, 0.8586, 0.8414], ["O", 0.5132, 0.3106, 0.6771], ["O", 0.8129, 0.795, 0.5105], ["O", 0.2272, 0.2377, 0.7946], ["O", 0.8076, 0.9533, 0.6675], ["O", 0.8933, 0.5466, 0.7012], ["O", 0.8782, 0.8582, 0.9692], ["La", 0.9156, 0.5989, 0.6295], ["O", 0.7237, 0.2502, 0.7788], ["O", 0.0934, 0.6748, 0.7871], ["O", 0.6422, 0.6476, 0.9754], ["O", 0.7415, 0.0364, 0.8227], ["Ta", 0.3857, 0.846, 0.55], ["O", 0.0058, 0.6476, 0.9566], ["O", 0.7974, 0.2737, 0.5126], ["La", 0.4492, 0.6577, 0.8989], ["O", 0.2926, 0.7735, 0.5067], ["Ta", 0.6863, 0.1922, 0.8341], ["Ta", 0.4284, 0.8167, 0.7094], ["O", 0.3705, 0.915, 0.6657], ["O", 0.535, 0.4977, 0.601], ["O", 0.5298, 0.1385, 0.8456], ["La", 0.9229, 0.3087, 0.7425], ["O", 0.6261, 0.1276, 0.4799], ["O", 0.6444, 0.6396, 0.4754], ["O", 0.0981, 0.6658, 0.6522], ["O", 0.0137, 0.2253, 0.5664], ["O", 0.5461, 0.2255, 0.5898], ["O", 0.5699, 0.8539, 0.8552], ["O", 0.3337, 0.8515, 0.8711], ["O", 0.6645, 0.6425, 0.8732], ["O", 0.9806, 0.4392, 0.5063], ["O", 0.2823, 0.0101, 0.9393], ["O", 0.2725, 0.223, 0.6177], ["O", 0.1834, 0.999, 0.7709], ["La", 0.1606, 0.1047, 0.544], ["O", 0.9923, 0.7324, 0.57], ["La", 0.1499, 0.5898, 0.5516], ["O", 0.1316, 0.1144, 0.4696], ["O", 0.2408, 0.6317, 0.8651], ["La", 0.8977, 0.3814, 0.8982], ["La", 0.2627, 0.7954, 0.8008], ["O", 0.9844, 0.6398, 0.8696], ["La", 0.2042, 0.4365, 0.8281], ["O", 0.8059, 0.2291, 0.5987], ["La", 0.382, 0.5825, 0.6362], ["La", 0.4103, 0.3529, 0.5526], ["La", 0.9393, 0.1054, 0.6387], ["La", 0.1848, 0.2535, 0.9292], ["O", 0.5889, 0.9935, 0.6103], ["O", 0.2545, 0.4425, 0.679], ["O", 0.0756, 0.0602, 0.8867], ["O", 0.9084, 0.1041, 0.7201], ["Ta", 0.6897, 0.8807, 0.6363], ["O", 0.7978, 0.4863, 0.9472], ["O", 0.1345, 0.6122, 0.4758], ["O", 0.1052, 0.4595, 0.9042], ["O", 0.078, 0.977, 0.6864], ["O", 0.2863, 0.481, 0.5834], ["O", 0.2765, 0.7485, 0.7176], ["Ta", 0.2178, 0.2842, 0.67], ["La", 0.4452, 0.1072, 0.6462], ["La", 0.8051, 0.686, 0.926], ["O", 0.6162, 0.4665, 0.7422], ["O", 0.5996, 0.878, 0.688], ["La", 0.7282, 0.9984, 0.7432], ["O", 0.013, 0.4571, 0.5895], ["O", 0.2609, 0.5924, 0.9527], ["Ta", 0.6772, 0.758, 0.8287], ["O", 0.5591, 0.1249, 0.7293], ["O", 0.3291, 0.3111, 0.8778], ["O", 0.9482, 0.873, 0.7643], ["O", 0.0353, 0.9653, 0.5909], ["O", 0.4769, 0.3219, 0.7743], ["La", 0.5012, 0.9918, 0.9097], ["O", 0.1377, 0.8047, 0.9226], ["La", 0.1195, 0.576, 0.7203], ["O", 0.5005, 0.4874, 0.51], ["O", 0.3283, 0.351, 0.9776], ["O", 0.9946, 0.1206, 0.7922], ["La", 0.3861, 0.1148, 0.7801]]}, "structure_after_r2scan": {"lattice_angstrom": [[11.336, 0.0, 0.0], [0.0, 11.336, 0.0], [0.0, 0.0, 31.22]], "sites_fractional": [["Ga", 0.0159, 0.0116, 0.4496], ["Ga", 0.2358, 0.2277, 0.4522], ["Ga", 0.0191, 0.5079, 0.4533], ["Ga", 0.2322, 0.7276, 0.4524], ["Ga", 0.5183, 0.012, 0.4592], ["Ga", 0.7352, 0.2365, 0.4576], ["Ga", 0.5323, 0.5271, 0.4532], ["Ga", 0.7529, 0.7463, 0.4562], ["As", 0.1292, 0.3719, 0.4086], ["As", 0.3814, 0.1198, 0.4107], ["As", 0.126, 0.8694, 0.4079], ["As", 0.38, 0.6249, 0.4098], ["As", 0.6296, 0.3753, 0.4105], ["As", 0.8719, 0.1267, 0.4101], ["As", 0.6307, 0.8784, 0.4118], ["As", 0.8803, 0.6247, 0.4104], ["Ga", 0.9992, 0.2503, 0.3637], ["Ga", 0.253, 0.9995, 0.3639], ["Ga", 0.9992, 0.7484, 0.3627], ["Ga", 0.2531, 0.5003, 0.3636], ["Ga", 0.501, 0.2505, 0.3645], ["Ga", 0.7502, 0.0008, 0.3638], ["Ga", 0.5029, 0.7538, 0.3646], ["Ga", 0.7527, 0.5005, 0.3641], ["As", 0.125, 0.125, 0.3177], ["As", 0.375, 0.375, 0.3177], ["As", 0.125, 0.625, 0.3177], ["As", 0.375, 0.875, 0.3177], ["As", 0.625, 0.125, 0.3177], ["As", 0.875, 0.375, 0.3177], ["As", 0.625, 0.625, 0.3177], ["As", 0.875, 0.875, 0.3177], ["Ga", 0.0, 0.0, 0.2723], ["Ga", 0.25, 0.25, 0.2723], ["Ga", 0.0, 0.5, 0.2723], ["Ga", 0.25, 0.75, 0.2723], ["Ga", 0.5, 0.0, 0.2723], ["Ga", 0.75, 0.25, 0.2723], ["Ga", 0.5, 0.5, 0.2723], ["Ga", 0.75, 0.75, 0.2723], ["As", 0.125, 0.375, 0.2269], ["As", 0.375, 0.125, 0.2269], ["As", 0.125, 0.875, 0.2269], ["As", 0.375, 0.625, 0.2269], ["As", 0.625, 0.375, 0.2269], ["As", 0.875, 0.125, 0.2269], ["As", 0.625, 0.875, 0.2269], ["As", 0.875, 0.625, 0.2269], ["Ga", 0.0, 0.25, 0.1816], ["Ga", 0.25, 0.0, 0.1816], ["Ga", 0.0, 0.75, 0.1816], ["Ga", 0.25, 0.5, 0.1816], ["Ga", 0.5, 0.25, 0.1816], ["Ga", 0.75, 0.0, 0.1816], ["Ga", 0.5, 0.75, 0.1816], ["Ga", 0.75, 0.5, 0.1816], ["As", 0.125, 0.125, 0.1362], ["As", 0.375, 0.375, 0.1362], ["As", 0.125, 0.625, 0.1362], ["As", 0.375, 0.875, 0.1362], ["As", 0.625, 0.125, 0.1362], ["As", 0.875, 0.375, 0.1362], ["As", 0.625, 0.625, 0.1362], ["As", 0.875, 0.875, 0.1362], ["Ga", 0.9983, 0.9985, 0.089], ["Ga", 0.2461, 0.2551, 0.089], ["Ga", 0.9954, 0.5045, 0.0914], ["Ga", 0.2509, 0.7487, 0.0895], ["Ga", 0.4996, 0.0034, 0.0903], ["Ga", 0.7443, 0.2496, 0.088], ["Ga", 0.5011, 0.4993, 0.0901], ["Ga", 0.7469, 0.7533, 0.0913], ["As", 0.118, 0.3868, 0.0449], ["As", 0.3769, 0.1268, 0.0439], ["As", 0.1245, 0.8701, 0.0418], ["As", 0.3844, 0.63, 0.0444], ["As", 0.6129, 0.3718, 0.0394], ["As", 0.8594, 0.1127, 0.0424], ["As", 0.6279, 0.8837, 0.0449], ["As", 0.8652, 0.6245, 0.0476], ["Ga", 0.0003, 0.2342, 0.0075], ["Ga", 0.2302, 0.0226, 0.0016], ["Ga", 0.9774, 0.7585, 0.0012], ["Ga", 0.2704, 0.4948, 0.001], ["Ga", 0.4599, 0.2732, 0.993], ["Ga", 0.7611, 0.9691, 0.9896], ["Ga", 0.5229, 0.7483, 0.9995], ["Ga", 0.7216, 0.5211, 0.0001], ["Ta", 0.0125, 0.0088, 0.7449], ["O", 0.7214, 0.7344, 0.6373], ["Ta", 0.4765, 0.3426, 0.8917], ["O", 0.8033, 0.2081, 0.8721], ["O", 0.7246, 0.2887, 0.6942], ["O", 0.4108, 0.9133, 0.7631], ["Ta", 0.4646, 0.5014, 0.7844], ["Ta", 0.1921, 0.9351, 0.8969], ["O", 0.4768, 0.8123, 0.9478], ["O", 0.7023, 0.9972, 0.9349], ["O", 0.0626, 0.2774, 0.8587], ["O", 0.4822, 0.686, 0.6965], ["O", 0.434, 0.4748, 0.8423], ["O", 0.2618, 0.7474, 0.5882], ["O", 0.6711, 0.8278, 0.7688], ["La", 0.8633, 0.0162, 0.8791], ["O", 0.632, 0.3556, 0.8657], ["O", 0.4717, 0.9489, 0.5119], ["Ta", 0.8995, 0.3625, 0.5531], ["O", 0.553, 0.6452, 0.7943], ["O", 0.1226, 0.1361, 0.9896], ["La", 0.6899, 0.6551, 0.7265], ["O", 0.2996, 0.9841, 0.5779], ["O", 0.3142, 0.5475, 0.7704], ["O", 0.4957, 0.2219, 0.937], ["O", 0.9674, 0.2807, 0.9521], ["O", 0.8104, 0.8247, 0.8546], ["La", 0.6303, 0.6161, 0.5476], ["Ta", 0.1217, 0.6248, 0.9152], ["Ta", 0.5793, 0.2977, 0.7257], ["O", 0.7811, 0.9403, 0.5818], ["La", 0.6563, 0.3642, 0.6269], ["O", 0.4916, 0.7569, 0.574], ["O", 0.4778, 0.47, 0.9267], ["Ta", 0.1135, 0.1388, 0.8299], ["La", 0.6675, 0.113, 0.5524], ["O", 0.2861, 0.1941, 0.701], ["O", 0.2747, 0.2569, 0.5082], ["Ta", 0.9111, 0.8778, 0.5507], ["O", 0.9824, 0.9664, 0.5066], ["O", 0.8169, 0.6648, 0.7958], ["O", 0.0449, 0.2862, 0.6749], ["O", 0.7743, 0.4759, 0.5752], ["La", 0.1469, 0.859, 0.6366], ["Ta", 0.9526, 0.741, 0.8208], ["O", 0.0552, 0.4387, 0.7667], ["O", 0.254, 0.0436, 0.8449], ["O", 0.0632, 0.8668, 0.844], ["O", 0.4955, 0.3073, 0.6746], ["O", 0.8095, 0.7914, 0.5109], ["O", 0.2049, 0.2402, 0.7953], ["O", 0.7865, 0.985, 0.6677], ["O", 0.8448, 0.5263, 0.6978], ["O", 0.8707, 0.8564, 0.9717], ["La", 0.9006, 0.603, 0.6323], ["O", 0.7087, 0.2726, 0.7789], ["O", 0.08, 0.6885, 0.7872], ["O", 0.6401, 0.6515, 0.9784], ["O", 0.7168, 0.0502, 0.8213], ["Ta", 0.3722, 0.8531, 0.5496], ["O", 0.995, 0.6486, 0.9572], ["O", 0.7919, 0.278, 0.5112], ["La", 0.4338, 0.658, 0.8988], ["O", 0.2833, 0.789, 0.5044], ["Ta", 0.672, 0.2099, 0.8335], ["Ta", 0.4101, 0.8325, 0.7104], ["O", 0.3463, 0.9188, 0.6648], ["O", 0.5256, 0.5046, 0.5994], ["O", 0.5134, 0.1637, 0.8477], ["La", 0.8989, 0.346, 0.7372], ["O", 0.6247, 0.1264, 0.4787], ["O", 0.6402, 0.6396, 0.473], ["O", 0.0728, 0.6781, 0.6593], ["O", 0.0054, 0.2379, 0.5671], ["O", 0.533, 0.2291, 0.5875], ["O", 0.5571, 0.8622, 0.853], ["O", 0.3236, 0.8514, 0.8746], ["O", 0.6468, 0.651, 0.8737], ["O", 0.9714, 0.4471, 0.5061], ["O", 0.2794, 0.0124, 0.942], ["O", 0.2592, 0.235, 0.6142], ["O", 0.1646, 0.0116, 0.7704], ["La", 0.1474, 0.1128, 0.5438], ["O", 0.9831, 0.7454, 0.575], ["La", 0.1291, 0.5965, 0.5504], ["O", 0.127, 0.1149, 0.4688], ["O", 0.2266, 0.6353, 0.8657], ["La", 0.8862, 0.3841, 0.9001], ["La", 0.2428, 0.8198, 0.8025], ["O", 0.9693, 0.6433, 0.8698], ["La", 0.1881, 0.4363, 0.8293], ["O", 0.7947, 0.2381, 0.5967], ["La", 0.3784, 0.6085, 0.6292], ["La", 0.3971, 0.3605, 0.552], ["La", 0.9292, 0.1249, 0.641], ["La", 0.1722, 0.2585, 0.9305], ["O", 0.5688, 0.992, 0.6075], ["O", 0.254, 0.4567, 0.6758], ["O", 0.0741, 0.0676, 0.8912], ["O", 0.9027, 0.1273, 0.7257], ["Ta", 0.6761, 0.8962, 0.6387], ["O", 0.7904, 0.4941, 0.9478], ["O", 0.1295, 0.6154, 0.4747], ["O", 0.0932, 0.4617, 0.9046], ["O", 0.0551, 0.9869, 0.6865], ["O", 0.2769, 0.4986, 0.5798], ["O", 0.2612, 0.7629, 0.7229], ["Ta", 0.2086, 0.3004, 0.6667], ["La", 0.4211, 0.1088, 0.6411], ["La", 0.7925, 0.6947, 0.9254], ["O", 0.5919, 0.4733, 0.7383], ["O", 0.5794, 0.8982, 0.6886], ["La", 0.7132, 0.0116, 0.745], ["O", 0.998, 0.4683, 0.5894], ["O", 0.2487, 0.5945, 0.9532], ["Ta", 0.6617, 0.7612, 0.8272], ["O", 0.5436, 0.1324, 0.7335], ["O", 0.3143, 0.3093, 0.8783], ["O", 0.9265, 0.8803, 0.7629], ["O", 0.0177, 0.9798, 0.5912], ["O", 0.4572, 0.3282, 0.7727], ["La", 0.4995, 0.9921, 0.9092], ["O", 0.1273, 0.8079, 0.9247], ["La", 0.1361, 0.5855, 0.7229], ["O", 0.5014, 0.4845, 0.5085], ["O", 0.3211, 0.3517, 0.9797], ["O", 0.9708, 0.0957, 0.8043], ["La", 0.3693, 0.127, 0.78]]}, "definitions": "The barrier for holes is the channel's valence edge less the insulator's, and that for electrons is the insulator's conduction edge less the channel's. By our own rule, the glass's valence edge passes over one filled level for every 20 anions, which in oxides usually puts it 0.2 to 0.7 eV under the highest, and with nitrogen can put it further. Its conduction edge passes over up to as many empty levels that are spread over fewer than ten atoms.", "run_times": ["r²SCAN and HSE06 on the channel's crystal in our DFT code (8 atoms): 46 s on 16 vCPUs (Intel Xeon).", "melt, quench and vibrations of the glass with PET-MAD, 6 runs (93 atoms): 707 to 1,874 s each on 4 vCPUs (AMD EPYC, Intel Xeon).", "r²SCAN relaxation of the glass in our DFT code, 6 runs (93 atoms): 169 to 746 s each on 16 vCPUs (AMD EPYC, Intel Xeon).", "levels of the glass in our DFT code, once with HSE06 and twice with dielectric-dependent PBE0, 6 runs (93 atoms): 213 to 417 s each on 16 vCPUs (AMD EPYC, Intel Xeon).", "melt and quench of the insulator on the channel with PET-MAD, 10 runs (216 atoms): 436 to 1,145 s each on 16 vCPUs (AMD EPYC, Intel Xeon).", "r²SCAN relaxation of the stack in our DFT code, 10 runs (216 atoms): 222 to 1,142 s each on 16 vCPUs (AMD EPYC, Intel Xeon)."]}